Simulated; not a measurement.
{"formula": "Ca2LaInTe4", "space_group": "P2/m", "property": "electric field gradients and quadrupole couplings", "method": {"name": "r²SCAN+rVV10", "program": "dft", "known_error": "In our tests on 74 crystals, 83 quadrupole couplings of various elements lay typically 10% from the measured ones, and within 25% four times in five, though small ones can be far off."}, "notes": ["The gradients are for atoms at rest. Vzz is the tensor's principal value of largest size. A coupling is the size of eQVzz/h, for the isotope's tabulated quadrupole moment Q (Stone, IAEA, INDC(NDS)-0833, 2021). A site's number counts its element's sites in the structure's order.", "Spin–orbit coupling is left out, which can move the gradients at and beside In and Te. In our tests it moved some heavy elements' by next to nothing, and Bi's in Bi₂Se₃ by over half."], "caution": "The crystal's structure or ground state is in some doubt; see the notes after the results.", "structure": {"cell": {"a": 7.801, "b": 4.573, "c": 8.038, "beta": 108.82}, "sites": [["Ca", "1a", 0, 0, 0], ["Ca", "1f", 0, 0.5, 0.5], ["La", "1e", 0.5, 0.5, 0], ["In", "1g", 0.5, 0, 0.5], ["Te", "2m", 0.2448, 0, 0.7522], ["Te", "2n", 0.2397, 0.5, 0.2377]], "relaxed_in": "r²SCAN+rVV10", "starting_structure": "a calculated one from the Alexandria database"}, "values": {"sites": {"Ca1": {"Vzz_1e21_V_per_m2": 0.5, "asymmetry": 0.35, "isotope": "43Ca", "quadrupole_coupling_size_MHz": 0.498, "highest_NQR_line_MHz": 0.105}, "Ca2": {"Vzz_1e21_V_per_m2": -0.66, "asymmetry": 0.02, "isotope": "43Ca", "quadrupole_coupling_size_MHz": 0.65, "highest_NQR_line_MHz": 0.139}, "La": {"Vzz_1e21_V_per_m2": -4.8, "asymmetry": 0.03, "isotope": "139La", "quadrupole_coupling_size_MHz": 23.9, "highest_NQR_line_MHz": 5.12}, "In": {"Vzz_1e21_V_per_m2": 0.57, "asymmetry": 0.2, "Vzz_axis": "towards a neighbouring Te", "isotope": "115In", "quadrupole_coupling_size_MHz": 10.6, "highest_NQR_line_MHz": 1.76}, "Te1": {"Vzz_1e21_V_per_m2": 1.49, "asymmetry": 0.76}, "Te2": {"Vzz_1e21_V_per_m2": -2.29, "asymmetry": 0.73}}}, "ground_state": {"method": "r²SCAN+rVV10", "program": "dft", "energy_above_hull_meV_per_atom": 100, "magnetic_order": "none"}, "notes_on_the_results": {"notes": ["By Löwdin's projections, In's p orbital along the axis of Vzz holds 0.42 electrons, and the two across it 0.42 each on average. These counts move charge from anions to cations, so they compare only between sites with like neighbours, and to about 0.03 electron. In our tests an imbalance of under 0.2 electron followed the gradient poorly.", "At Ca1, Ca2, La, Te1 and Te2, a coarser mesh of k-points may change the gradient by up to a quarter, or by 0.04 × 10²¹ V/m² where it is small.", "The remaining notes are on the crystal's structure and ground state.", "The ground state's bands, in r²SCAN+rVV10, touch or overlap only slightly, and that functional can close a real gap."]}, "run_times": {"this_property": ["r²SCAN+rVV10 single point with electric field gradients, 2 runs (8 atoms): 24 s (686 k-points) and 47 s (1,458 k-points) on 16 vCPUs (AMD EPYC).", "r²SCAN+rVV10 single point (8 atoms, 336 k-points): 21 s on 16 vCPUs (AMD EPYC).", "Together these used 25 vCPU-minutes."]}}